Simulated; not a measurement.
{"step": "H2O* → OH* + H*", "covered_by": "(Cp)*, 4 in the cell, or 2.3 a nm²", "abbreviations": {"Cp": "cyclopentadienyl, C5H5"}, "face": "Mo(110)", "about": "Part of a network of reactions for the thermal atomic layer deposition of Mo on itself. The slab was cut from the crystal at rev-vdW-DF2's lattice (a = 3.149 Å), and is 6.7 Å thick, with its lowest 50% of atoms held. In rev-vdW-DF2's tests of this slab with Cl, CO and an adatom, a finer k-mesh than the energies' moved an energy of adsorption by up to 0.03 eV (1.5%), a wider cell (where the site was the same) by 0.02 eV (0.8%), and more held layers by 0.02 eV (0.9%), where the percentages are of those energies' mean size. ", "method": "Plane-wave PAW DFT in our DFT code. rev-vdW-DF2 made the structures and vibrations, from starts that learned potentials proposed, and r²SCAN+rVV10, optB88-vdW and RPBE are single points on those structures. optB88-vdW is close kin to rev-vdW-DF2, so their agreement shows little. RPBE has no dispersion, so it binds large fragments too weakly, to the slab and to each other. A star marks what is adsorbed. Energies are electronic, with no zero-point energy unless they say so. PET-MAD ran with D3 dispersion. The slab is Mo100, with its lowest 50 atoms held, in a cell of 1.75 nm² by 22.5 Å, with a dipole correction. Its k-mesh is 2×2 shifted for structures and 3×3 for energies, which are extrapolated from a Gaussian smearing of 0.2 eV. Each energy had a search for lower electronic states. rev-vdW-DF2's also tested for a magnet, and the other methods have spin only where it found one. In a bond or a structure the slab's atoms are marked (s) and the layer's (l), and z is from the slab's highest atom under the layer alone. Atoms count as bonded within 1.22 times the sum of their covalent radii plus 0.1 Å, and hollows of different stacking aren't told apart. Wavenumbers are with the slab held still, so by the reduced mass the stretch of a bond to one of its atoms is too low, by up to about half where that atom is much the lighter. The layer is held still too, so the stretch of a heavy atom's bond to one of its light atoms can be several times too low. The layer's copies are spectators, and whatever the equation names is added to them. Every structure has that same count, which stay whole on the slab but are arranged anew, and its energy is taken against the layer alone, as its own search arranged it, which needn't be the lowest way. What is added can squeeze the spectators into the rest of a small cell, which can cost more than on a wide face at this coverage. Only a metal atom that is added, bare or in a complex, may bond to spectators, and not if one of its ligands is their like. Any other bond to one counts as another species, and so as another step. Whether such a layer would form, or last at a process's temperature, isn't tested here. Each reactant and product is at its lowest found, in a cell of its own with the whole layer.", "the_layer_alone_in_rev-vdW-DF2": {"copies_by_their_bonds": {"C to 1 Mo; C to 2 Mo (×4)": 4}}, "search": "The learned potential PET-MAD began 18 scans and 40 guesses with the bonds half made, tried tops in 112 further arrangements of the spectators, and refined the lowest. DFT tried 3 of its lowest paths, and a lower one may exist. Moves between sites, of the spectators too, are taken to be faster than the step.", "known_errors": ["Against 15 barriers of small molecules on Ru, Rh, Ir and NiAl, derived from measurements (three are those of functionals that match molecular beams, one of them RPBE), the mean absolute error was 0.41 eV (46% of the mean size) in rev-vdW-DF2, 0.50 (55%) in r²SCAN+rVV10, 0.35 (39%) in optB88-vdW and 0.16 (18%) in RPBE. On average rev-vdW-DF2 put the 7 from the gas 0.56 eV (77%) too low, the 5 splittings on the surface 0.29 eV (31%) too low and the 3 recombinations 0.28 eV (22%) too high. In rev-vdW-DF2, 29 differences between them of over 0.2 eV (0.87 on average) were 58% off, and 86% had the right sign. So rev-vdW-DF2 missed our pass mark (0.2 eV and 25%, with differences under 50% off and 85% right in sign). RPBE met it. Trends between faces are barely tested. No measured case had a halogen, a precursor or a large ligand, or was on Mo or a silicide.", "That check is of clean faces. Among spectators only two values were checked, water's binding among O on Ru and CO's barrier to burning among O on Rh (with 0.44 of a layer, against the measured 0.5), and the mean absolute error was 0.18 eV (20% of the mean size) in rev-vdW-DF2, 0.33 (37%) in r²SCAN+rVV10, 0.18 (21%) in optB88-vdW and 0.27 (30%) in RPBE. These are too few for a pass.", "A lower arrangement may exist. A fragment that is no step's reactant has seldom had such a start.", "Of 161 random states and tops on covered faces, a search twice as long from another seed found one lower by over 0.1 eV for 29 (18%), by 1.12 eV at most, and only a higher one for 25. It found one for 1 of the 2 that had none.", "In 14 random cases with no spin in the narrower cells, VASP's r²SCAN+rVV10 gave the saddles' heights over their two ends within 0.008 eV of this program's on average (1.0% of their mean size), and 0.04 eV at worst."], "outcome": "The top is a saddle that was converged on DFT's forces, with a negative curvature along its mode. DFT relaxations from its two sides gave the structures before and after it. Those could stop at 0.05 eV/Å, so either may be a shelf and no true minimum.", "top_above_the_reactants_eV": {"covered": {"rev-vdW-DF2": 0.35, "r²SCAN+rVV10": 0.35, "optB88-vdW": 0.36, "RPBE": 0.45, "range": "0.10 eV, 26% of their mean size (0.01 eV without RPBE)"}, "clean": {"rev-vdW-DF2": 0.37, "r²SCAN+rVV10": 0.37, "optB88-vdW": 0.4, "RPBE": 0.54}}, "top_above_the_free_molecule_eV": {"covered": {"rev-vdW-DF2": -0.24, "r²SCAN+rVV10": -0.31, "optB88-vdW": -0.26, "RPBE": 0.44, "range": "0.75 eV, 240% of their mean size (0.07 eV without RPBE)", "signs": "differ, but only by RPBE's"}, "clean": {"rev-vdW-DF2": -0.31, "r²SCAN+rVV10": -0.43, "optB88-vdW": -0.28, "RPBE": 0.25}}, "top_above_the_products_eV": {"covered": {"rev-vdW-DF2": 1.72, "r²SCAN+rVV10": 1.91, "optB88-vdW": 1.76, "RPBE": 1.58, "range": "0.33 eV, 19% of their mean size (0.19 eV without RPBE)"}, "clean": {"rev-vdW-DF2": 1.81, "r²SCAN+rVV10": 1.95, "optB88-vdW": 1.86, "RPBE": 1.71}}, "reaction_energy_eV": {"covered": {"rev-vdW-DF2": -1.37, "r²SCAN+rVV10": -1.56, "optB88-vdW": -1.4, "RPBE": -1.13, "range": "0.43 eV, 32% of their mean size (0.19 eV without RPBE)", "signs": "agree"}, "clean": {"rev-vdW-DF2": -1.43, "r²SCAN+rVV10": -1.58, "optB88-vdW": -1.45, "RPBE": -1.17}}, "rise_of_the_top_from_the_clean_face_eV": {"rev-vdW-DF2": 0.07, "r²SCAN+rVV10": 0.11, "optB88-vdW": 0.02, "RPBE": 0.19, "range": "0.17 eV, of values near zero (0.09 eV without RPBE)", "signs": "too near zero to tell"}, "rates": {"about": "By transition-state theory, at kT/h over the highest in free energy of the top and the two sides, with no tunnelling, diffusion or count of equivalent paths. Where two fragments meet, a constant is per site, and is to be multiplied by both coverages. The adsorbate's atoms vibrate harmonically on a rigid slab, with imaginary modes and those under 50 cm⁻¹ raised to that, which understates the entropy of what is loosely bound. They leave out the layer's own vibrations and the entropy of its arrangements.", "°C": [200, 300, 400], "forward": {"rev-vdW-DF2_zero_point_change_to_the_top_eV": -0.18, "rev-vdW-DF2_prefactor_over_the_top_at_300_°C_per_s": "3.8e+12", "log10_rate_constant_per_s": {"rev-vdW-DF2": [10.7, 11.0, 11.3], "r²SCAN+rVV10": [10.7, 11.1, 11.3], "optB88-vdW": [10.6, 11.0, 11.2], "RPBE": [9.7, 10.2, 10.6], "range": [1.0, 0.9, 0.7], "range_without_RPBE": [0.1, 0.1, 0.1]}}, "backward": {"rev-vdW-DF2_zero_point_change_to_the_top_eV": -0.07, "rev-vdW-DF2_prefactor_over_the_top_at_300_°C_per_s": "3.9e+13", "log10_rate_constant_per_s": {"rev-vdW-DF2": [-4.1, -1.0, 1.2], "r²SCAN+rVV10": [-6.1, -2.6, -0.1], "optB88-vdW": [-4.6, -1.3, 0.9], "RPBE": [-2.6, 0.3, 2.3], "range": [3.5, 2.9, 2.4], "range_without_RPBE": [2.0, 1.6, 1.3]}}, "from_the_gas": {"about": "Of an ideal gas that is trapped at every collision, and then either leaves or takes this step, on 15 sites a nm². It assumes a free way to where the path begins, which may be a ready hole in the layer, so the real chance may be orders of magnitude lower.", "collisions_per_site_and_s_at_10_Pa": [19000.0, 17000.0, 16000.0], "log10_chance_per_collision_if_the_way_in_is_free": {"rev-vdW-DF2": [0.0, -0.1, -0.2], "r²SCAN+rVV10": [0.0, 0.0, -0.1], "optB88-vdW": [0.0, -0.1, -0.1], "RPBE": [-6.0, -5.3, -4.8], "range": [6.0, 5.3, 4.7], "range_without_RPBE": [0.0, 0.1, 0.1]}}}, "in_rev-vdW-DF2": {"apart": {"H2O*": "O to 1 Mo", "H*": "H to 3 Mo", "OH*": "O to 3 Mo"}, "along_the_path": {"before": {"eV_against_the_top_on_the_structures_mesh": -0.35, "parting_O1–H3_Å": 0.99, "bonded": "O to 1 Mo"}, "top": {"eV_against_the_top_on_the_structures_mesh": 0.0, "parting_O1–H3_Å": 1.23, "bonded": "O to 1 Mo; H to 1 Mo"}, "after": {"eV_against_the_top_on_the_structures_mesh": -1.51, "parting_O1–H3_Å": 2.3, "bonded": "O to 2 Mo; H to 3 Mo"}}, "at_the_top": {"bonds_to_the_slab_Å": {"O1–Mo(s)": [2.26], "H3–Mo(s)": [2.17]}, "own_bonds_Å": {"O1–H2": 0.98, "O1–H3": 1.23}, "bader_charge_e": -0.43, "bader_charges_e": {"O1": -1.13, "H2": 0.54, "H3": 0.16}, "work_function_eV": {"the_layer_alone": 3.47, "with_it": 3.52}, "wavenumbers_cm-1": "1222i 84 142 317 421 531 957 1085 3519", "to_the_nearest_spectators_Å": ["H2–H(l) 2.37", "O1–H(l) 2.68", "H3–H(l) 2.88"], "structure_Å": "O1 0.00 0.00 1.86; H2 0.55 0.58 2.43; H3 -0.97 0.61 1.41; Mo(s) 0.88 -0.77 -0.07; Mo(s) -0.11 1.83 -0.16; H(l) 1.60 2.71 2.53; H(l) -0.46 -2.52 2.65; H(l) -3.62 0.85 2.52"}}, "notes": ["Some of the clean face's values are from a cell of another width."], "doubts": ["The barrier to getting through the layer from the gas has no estimate here, and may be what limits this step."], "run_times": ["a search for a fragment's layers with the learned potential PET-MAD (190 atoms): 2,971 s on 16 vCPUs (AMD EPYC).", "anneals by molecular dynamics, and relaxations with a learned potential, and not DFT (140 atoms): 164 s on one shared H100.", "relaxations with a learned potential, and not DFT (140 atoms): 1 s on one shared H100.", "rev-vdW-DF2 relaxation of a slab in our DFT code, 4 runs (140 atoms): 162 to 389 s each on 16 vCPUs (AMD EPYC).", "rev-vdW-DF2 single point on a slab in our DFT code, with a search for lower electronic states, 4 runs (140 to 143 atoms): 57 to 671 s each on 16 vCPUs (AMD EPYC).", "a search for a fragment's poses with the learned potential PET-MAD (103 atoms): 180 s on 16 vCPUs (Intel Xeon).", "a search for a step's saddles with the learned potential PET-MAD, 2 runs (103 to 143 atoms): 1,016 to 2,273 s each on 16 vCPUs (AMD EPYC, Intel Xeon).", "a search for a fragment's poses among spectators with the learned potential PET-MAD (143 atoms): 734 s on 16 vCPUs (Intel Xeon).", "rev-vdW-DF2 search for a saddle and its ends in our DFT code, with the learned potential PET-MAD choosing the steps (143 atoms): 2,664 s on 16 vCPUs (AMD EPYC).", "r²SCAN+rVV10 single point on a slab in our DFT code, with a search for lower electronic states, 2 runs (140 to 143 atoms): 674 to 1,379 s each on 16 vCPUs (Intel Xeon).", "optB88-vdW single point on a slab in our DFT code, with a search for lower electronic states, 2 runs (140 to 143 atoms): 83 to 139 s each on 16 vCPUs (AMD EPYC).", "RPBE single point on a slab in our DFT code, with a search for lower electronic states, 2 runs (140 to 143 atoms): 93 to 453 s each on 16 vCPUs (AMD EPYC, Intel Xeon).", "rev-vdW-DF2 force constants of an adsorbate by finite differences in our DFT code (143 atoms): 1,856 s on 16 vCPUs (Intel Xeon)."]}